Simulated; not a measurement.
{"formula": "NiAuZn2", "space_group": "P4/mmm", "property": "plasma frequency and Fermi velocity", "method": {"name": "r²SCAN", "program": "The DFT code and BoltzTraP2 26.3.1", "known_error": "In our tests on 28 metals, its plasma frequencies missed the measured ones by 13% in the median and were mostly too high, most of all in the magnets Fe and FeSn, at 1.7 and 2.6 times the measured."}, "notes": ["BoltzTraP2 interpolated the bands from 1518 irreducible k-points. The sums over the Fermi surface are at 300 K, without spin–orbit coupling. The plasma frequency is Drude's, unscreened. All electrons are taken to have one mean free path λ, which isn't calculated. Correlations that make electrons heavier are left out."], "structure": {"cell": {"a": 2.979, "c": 6.12}, "sites": [["Ni", "1a", 0, 0, 0], ["Au", "1b", 0, 0, 0.5], ["Zn", "2h", 0.5, 0.5, 0.2171]], "relaxed_in": "r²SCAN", "starting_structure": "a calculated one from the Alexandria database"}, "values": {"plasma_frequency_eV": 7.32, "rms_fermi_velocity_1e5_m_per_s": 8.54, "resistivity_times_mean_free_path_1e-16_ohm_m2": 8.01, "lowest_plasma_frequency_eV": 7.24, "highest_plasma_frequency_eV": 7.48, "resistivity_times_mean_free_path_along_best_axis_1e-16_ohm_m2": 7.97, "resistivity_times_mean_free_path_along_worst_axis_1e-16_ohm_m2": 8.07}, "ground_state": {"method": "r²SCAN", "program": "dft", "energy_above_hull_meV_per_atom": 29, "magnetic_order": "none"}, "notes_on_the_results": {"notes": ["The plasma frequency is 7.24 eV in the ab plane and 7.48 along c, with a root mean square of 7.32. On their own k-mesh, these sums have 0.38 states per eV and atom at the Fermi level.", "The resistivity times λ is 7.97 × 10⁻¹⁶ Ω m² in the ab plane and 8.07 along c, with a harmonic mean of 8.01.", "The remaining notes are on the crystal's structure and ground state.", "The crystal's relaxation began in space group Pmmm with 4 atoms in the primitive cell, and ended within 0.03 Å of the higher symmetry of space group P4/mmm."]}, "run_times": {"this_property": ["r²SCAN single point with band energies, 4 runs (4 atoms, 800 k-points): from 10 s (bands at 243 k-points) to 16 s (bands at 320 k-points) on 4 vCPUs (AMD EPYC), summing to 50 s.", "r²SCAN single point with band energies (4 atoms, 800 k-points, bands at 1,518 k-points): 6 s on 16 vCPUs (AMD EPYC).", "BoltzTraP2, band interpolation and Boltzmann transport, 3 runs (4 atoms, 4 bands): from 9 s (243 irreducible k-points) to 17 s (1,518 irreducible k-points) on 4 vCPUs (Intel Xeon), summing to 38 s.", "Together these used 7.5 vCPU-minutes."]}}